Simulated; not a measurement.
{"material": "amorphous Sn₆₉W₁₇Ga₁₄ oxide", "family": "amorphous oxide semiconductors", "design": {"base": "Sn", "second": "W", "second_percent": 17, "third": "Ga", "third_percent": 14, "fourth": null, "fourth_percent": 0}, "nominal_atomic_percent": {"Ga": 4.52, "O": 67.74, "Sn": 22.26, "W": 5.48}, "method": "One cell of this glass, which learned potentials quenched from the melt and DFT then relaxed. One cell's values scatter about the glass's. Springs kept the hot anions from pairing. So fast a quench leaves more disorder than a real glass has, and the composition may really crystallise or unmix. VASP then calculated the cells in r²SCAN+rVV10 at one k-point, without spin. A cell counts as relaxed if no force is over 0.15 eV/Å. A learned potential proposes how the ions follow a strain or a field, and directions in which it slides are pinned. That can leave one cell's modulus a fifth too high. The moduli are Voigt's averages, an upper bound. Neighbours are counted within 1.32 times the cation's usual distance to its three nearest anions, and their means are over the cations. The mean bond length averages each kind of bond's median. The formation energy is from the elements' crystals and molecules, whose runs had their own cutoff and k-meshes, with no correction. The electrons' responses are plain r²SCAN's. ε∞ is from our DFT code, by perturbation theory on a 3×3×3 mesh, with the cells as VASP had relaxed them. The ions' part of κ is VASP's, with Born charges from a finite field at one k-point. The spectrum is VASP's, of independent electrons on a 3×3×3 mesh, with the empty bands raised by HSE06's shift. Tauc's line is fitted where α is 30,000 to 200,000 per cm, and no gap is given where it ends well below the cells' lowest transitions. The index is at 633 nm, from our DFT code's ε∞, with that spectrum's dispersion.", "check_against_measurements": {"summary": "Against measurements on dense films and bulk glasses of oxides and oxynitrides, this method's mean error, and its root-mean-square error in a change, were: density 1% low and 5% (45 cases); Young's modulus 18% low and 21% (29 cases); index 1% high and 3% (34 cases); dielectric constant κ 3% low and 37% (76 cases); Tauc gap 13% low and 23% (31 cases, and 1 with no value). Over amorphous materials of all sorts, they were 1% high and 2% for 50 bond lengths, and 1% high and 13% for 53 coordination numbers. No formation energy or thermal conductivity was compared. Those cases had ε∞ from VASP's finite field at one k-point, so the index and κ with our DFT code's ε∞ haven't been compared with measurements.", "properties": {"density": {"bar": "met", "least_change_taken_as_resolved": "12%"}, "Young's modulus": {"bar": "missed, with an error in a change of 21% (23% among films), against a bar of 11% and 64% for predicting no change", "least_change_taken_as_resolved": "26%"}, "refractive index": {"bar": "missed, with an error in a change of 4.1% among films, against a bar of 3.5% and 19% for predicting no change", "least_change_taken_as_resolved": "7%"}, "dielectric constant κ": {"bar": "missed, with an error in a change of 37% (45% among films), against a bar of 15% and 90% for predicting no change", "least_change_taken_as_resolved": "57%"}, "mean bond length": {"bar": "missed, with an error in a change of 2.7% among films, against a bar of 2% and 22% for predicting no change", "least_change_taken_as_resolved": "4%"}, "mean coordination number": {"bar": "missed, with an error in a change of 13% (15% among films), against a bar of 10% and 69% for predicting no change", "least_change_taken_as_resolved": "17%"}}}, "atoms_in_the_cell": {"Ga": 6, "O": 68, "Sn": 22, "W": 5}, "density_g_per_cm3": 6.61, "youngs_modulus_gpa": 118.929, "mean_coordination": 5.636, "mean_bond_length_angstrom": 2.011, "formation_energy_ev_per_atom": -1.867, "static_dielectric_constant": 20.803, "refractive_index": 2.115, "tauc_gap_ev": 3.388, "bulk_modulus_gpa": 98.575, "shear_modulus_gpa": 45.78, "electronic_dielectric_constant": 4.277, "hse06_gap_between_levels_at_gamma_ev": 3.088, "failures": [], "structure_from_the_learned_potential": {"cubic_cell_side_angstrom": 10.887, "positions_angstrom": {"Ga": [[1.869, 1.834, 3.394], [4.302, 2.473, 9.743], [1.585, 6.017, 7.713], [10.417, 8.129, 3.861], [2.238, 9.496, 2.974], [4.2, 5.421, 8.972]], "O": [[9.696, 6.825, 1.669], [10.611, 3.094, 9.154], [2.814, 8.746, 4.706], [4.74, 4.215, 10.458], [10.842, 8.336, 10.564], [2.46, 4.818, 0.871], [7.908, 7.897, 0.089], [0.065, 1.814, 3.408], [2.289, 5.09, 9.186], [6.009, 4.815, 1.811], [2.481, 2.245, 9.935], [6.575, 2.272, 6.054], [0.793, 7.681, 7.914], [6.661, 4.701, 4.449], [10.699, 5.444, 7.387], [1.172, 10.426, 7.054], [3.461, 1.372, 6.333], [7.564, 6.936, 3.211], [6.902, 8.162, 7.719], [4.443, 4.256, 5.747], [3.588, 6.046, 3.104], [6.063, 0.462, 8.239], [10.807, 5.492, 10.557], [4.526, 0.863, 10.791], [6.77, 9.605, 3.755], [10.043, 3.823, 5.267], [5.542, 9.412, 9.816], [10.305, 6.354, 4.438], [7.293, 5.311, 10.429], [9.753, 1.413, 6.965], [3.454, 6.399, 7.552], [1.888, 6.054, 5.661], [2.523, 9.827, 10.082], [2.251, 3.263, 4.536], [8.183, 5.861, 6.251], [9.783, 9.365, 8.069], [0.877, 5.158, 2.735], [0.045, 10.028, 4.446], [2.952, 1.695, 1.852], [0.479, 2.424, 0.676], [3.644, 8.984, 7.198], [8.322, 0.803, 9.426], [6.541, 10.455, 1.24], [8.914, 4.152, 2.819], [8.28, 3.143, 0.386], [1.227, 7.832, 2.873], [6.237, 2.444, 9.846], [7.895, 10.724, 6.176], [8.856, 6.754, 9.02], [9.252, 9.174, 2.665], [9.092, 0.913, 1.336], [1.544, 3.569, 6.96], [9.552, 8.414, 5.64], [5.297, 7.092, 4.999], [0.258, 0.284, 9.974], [4.07, 3.306, 8.061], [8.173, 3.488, 7.707], [1.048, 10.465, 1.797], [8.168, 1.032, 3.826], [6.261, 2.281, 1.628], [4.869, 6.955, 9.94], [2.612, 7.448, 0.721], [3.742, 9.853, 1.808], [5.521, 7.756, 1.744], [5.295, 10.385, 5.847], [5.941, 5.384, 8.094], [5.364, 1.112, 3.808], [2.563, 0.227, 4.058]], "Sn": [[10.059, 10.332, 6.321], [6.823, 6.971, 9.307], [7.725, 1.488, 7.508], [5.672, 6.221, 3.255], [3.545, 7.213, 5.768], [2.843, 10.376, 5.907], [8.169, 2.439, 2.393], [6.607, 4.373, 6.476], [4.798, 0.775, 1.928], [10.221, 0.092, 2.793], [5.509, 9.506, 7.692], [4.189, 8.564, 0.215], [1.899, 0.691, 0.264], [8.557, 5.438, 4.269], [0.769, 9.44, 8.957], [1.242, 3.887, 10.375], [0.784, 4.751, 4.66], [9.605, 7.204, 7.219], [10.172, 3.478, 7.238], [7.396, 8.601, 1.959], [9.77, 1.76, 10.463], [6.482, 0.368, 10.253]], "W": [[6.484, 3.935, 0.3], [2.198, 6.191, 1.999], [9.779, 6.952, 10.836], [6.646, 0.171, 4.716], [3.23, 3.129, 6.435]]}}, "structure_relaxed_by_dft": {"cubic_cell_side_angstrom": 10.816, "positions_angstrom": {"Ga": [[1.895, 1.815, 3.36], [4.284, 2.438, 9.636], [1.553, 5.975, 7.662], [10.339, 8.08, 3.814], [2.225, 9.425, 2.977], [4.171, 5.373, 8.905]], "O": [[9.623, 6.804, 1.71], [10.515, 3.089, 9.109], [2.786, 8.649, 4.708], [4.717, 4.17, 10.389], [10.778, 8.285, 10.51], [2.51, 4.73, 0.898], [7.857, 7.881, 0.113], [0.084, 1.852, 3.419], [2.261, 5.043, 9.123], [5.924, 4.777, 1.804], [2.46, 2.21, 9.834], [6.542, 2.16, 5.935], [0.782, 7.646, 7.816], [6.629, 4.616, 4.379], [10.591, 5.409, 7.342], [1.173, 10.38, 7.011], [3.437, 1.394, 6.293], [7.509, 6.928, 3.225], [6.905, 8.096, 7.659], [4.438, 4.289, 5.711], [3.529, 6.031, 3.146], [5.975, 0.474, 8.174], [10.76, 5.456, 10.542], [4.502, 0.839, 10.711], [6.724, 9.646, 3.725], [9.92, 3.786, 5.214], [5.557, 9.315, 9.749], [10.257, 6.319, 4.444], [7.28, 5.304, 10.419], [9.687, 1.41, 6.916], [3.426, 6.391, 7.507], [1.888, 5.883, 5.633], [2.529, 9.742, 10.024], [2.272, 3.271, 4.482], [8.093, 5.846, 6.198], [9.697, 9.312, 8.026], [0.804, 5.107, 2.641], [0.088, 9.978, 4.429], [2.965, 1.704, 1.821], [0.487, 2.388, 0.699], [3.611, 8.955, 7.237], [8.276, 0.752, 9.353], [6.504, 10.408, 1.246], [8.885, 4.189, 2.739], [8.259, 3.118, 0.352], [1.22, 7.767, 2.855], [6.227, 2.425, 9.756], [7.826, 10.625, 6.17], [8.804, 6.702, 8.984], [9.196, 9.145, 2.654], [9.039, 0.903, 1.329], [1.478, 3.452, 6.925], [9.451, 8.38, 5.581], [5.306, 7.037, 4.984], [0.263, 0.266, 9.905], [4.055, 3.326, 7.987], [8.065, 3.463, 7.61], [1.044, 10.433, 1.817], [8.182, 1.055, 3.828], [6.256, 2.27, 1.611], [4.825, 6.898, 9.892], [2.571, 7.365, 0.68], [3.72, 9.782, 1.8], [5.472, 7.714, 1.741], [5.212, 10.318, 5.783], [5.92, 5.368, 8.055], [5.313, 1.2, 3.787], [2.605, 0.223, 4.046]], "Sn": [[9.993, 10.268, 6.28], [6.776, 6.942, 9.282], [7.663, 1.466, 7.467], [5.629, 6.18, 3.217], [3.516, 7.07, 5.678], [2.871, 10.29, 5.893], [8.158, 2.454, 2.38], [6.528, 4.379, 6.409], [4.784, 0.765, 1.924], [10.143, 0.128, 2.818], [5.5, 9.426, 7.608], [4.142, 8.507, 0.198], [1.906, 0.673, 0.26], [8.503, 5.419, 4.233], [0.776, 9.372, 8.883], [1.24, 3.85, 10.333], [0.734, 4.679, 4.557], [9.496, 7.172, 7.163], [10.093, 3.454, 7.189], [7.335, 8.583, 1.984], [9.712, 1.732, 10.391], [6.447, 0.346, 10.18]], "W": [[6.451, 3.895, 0.301], [2.172, 6.135, 1.976], [9.704, 6.909, 10.797], [6.591, 0.279, 4.73], [3.179, 3.14, 6.362]]}}, "run_times": ["r²SCAN response to a field in our DFT code, 4 runs (96 to 101 atoms): 29 to 34 s each on one H100."]}